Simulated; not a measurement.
{"formula": "ScCo2Al10", "space_group": "Cmcm", "property": "orbital make-up of the electronic states", "method": {"name": "r²SCAN, with Löwdin's projections of the states", "program": "our DFT code", "known_error": "In our tests on 61 crystals, our DFT code and VASP agreed within 0.05 eV on a centre and 1 point on a share nine times in ten, but another choice of orbitals often changes a share by 10 to 60% of itself, and typically moves a centre by 0.1 eV, or by 0.3 for an early metal's d and 0.7 for a metal's p."}, "notes": ["Our DFT code projects the states on free atoms' orbitals, made orthogonal by Löwdin's method, and our own script averages over energy, so counts and shares are approximate.", "A shell's centre is the mean energy of the middle 80% of its filled states, over all its element's atoms, and its marks are the means around their 10% and 90% points. Its count includes its share of the bonds, so a formally empty shell has one too.", "Energies are from the Fermi level, and states are counted down to −12 eV, or −17 for Sc 3d and Al 3p. A shell may have gaps between its marks, so its centre is a mean and needn't be a level. Weight in a distant band can pull a mark far out, and the centre too.", "Densities of states are of both spins, and are converged to about 5%, except beside narrow peaks and in dips. Those at the Fermi level are averaged over about 0.1 eV, so beside a steep edge they take in its tail.", "The rest of the states lies in shells that aren't named, such as most elements' outer s, or in no orbital, as between the atoms. Most metals' empty p shells aren't projected on, so their neighbours' counts and shares take in part of that weight.", "The d shell of Sc is wide enough to take in part of the neighbours' states, so its weight in the filled states and at the Fermi level can be too high.", "The remaining notes are on the crystal's structure and ground state.", "r²SCAN puts the magnetic metals Cr, Fe and Co too low in energy beside many of their compounds, so one that has been made can seem unstable, most of all where that element is among its competing phases."], "values": {"filled_shells": {"Sc 3d": {"electrons_per_atom": 2.0, "centre_eV": -2.22, "lower_mark_eV": -5.7, "upper_mark_eV": -0.3}, "Co 3d": {"electrons_per_atom": 8.1, "centre_eV": -2.27, "lower_mark_eV": -3.9, "upper_mark_eV": -1.2}, "Al 3p": {"electrons_per_atom": 2.2, "centre_eV": -4.53, "lower_mark_eV": -8.9, "upper_mark_eV": -1.3}}, "states_at_the_fermi_level_per_eV_per_atom": 0.33, "mean_states_per_eV_per_atom_in_ranges_from_the_fermi_level": {"−1.5 to 0 eV": 0.34, "−0.3 to 0 eV": 0.25, "0 to 0.3 eV": 0.37, "0 to 1.5 eV": 0.5}, "shares_at_the_fermi_level_percent": {"Al 3p": 38, "Sc 3d": 22, "Co 3d": 21, "the rest": 19}, "states_at_the_fermi_level_per_eV_per_atom_of_its_element": {"Sc 3d": 0.95, "Co 3d": 0.45, "Al 3p": 0.16}}, "structure": {"cell": {"a": 8.784, "b": 9.974, "c": 8.807}, "sites": [["Sc", "4c", 0, 0.1278, 0.25], ["Co", "8d", 0.25, 0.25, 0], ["Al", "8e", 0.225, 0, 0], ["Al", "8f", 0, 0.1522, 0.5969], ["Al", "8f", 0, 0.3743, 0.0517], ["Al", "8g", 0.1503, 0.6266, 0.25], ["Al", "8g", 0.227, 0.3609, 0.25]], "relaxed_in": "r²SCAN", "starting_structure": "a guess, made by putting other elements into a known structure and scaling its cell"}, "ground_state": {"method": "r²SCAN", "program": "our DFT code", "energy_above_hull_meV_per_atom": 39, "magnetic_order": "none"}, "notes_on_the_results": {"notes": ["Within 1.5 eV of the Fermi level the density of states, per eV and atom and averaged over about 0.1 eV, is highest (0.69) at the lower end of that range. Within 1.5 eV of the Fermi level it is lowest (0.21) at −0.35 eV."]}, "run_times": {"this_property": ["Our DFT code, r²SCAN single point with density of states (26 atoms, 144 k-points, 800-point k-mesh for the density of states): 57 s on 16 vCPUs (AMD EPYC)."]}}